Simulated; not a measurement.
{"formula": "Sr2IrPt3Ge4", "space_group": "P-4m2", "property": "plasma frequency and Fermi velocity", "method": {"name": "r²SCAN", "program": "The DFT code and BoltzTraP2 26.3.1", "known_error": "In our tests on 28 metals, its plasma frequencies missed the measured ones by 13% in the median and were mostly too high, most of all in the magnets Fe and FeSn, at 1.7 and 2.6 times the measured."}, "notes": ["BoltzTraP2 interpolated the bands from 252 irreducible k-points. The sums over the Fermi surface are at 300 K, without spin–orbit coupling. The plasma frequency is Drude's, unscreened. All electrons are taken to have one mean free path λ, which isn't calculated. Correlations that make electrons heavier are left out."], "structure": {"cell": {"a": 4.277, "c": 10.525}, "sites": [["Sr", "2g", 0, 0.5, 0.2538], ["Ir", "1a", 0, 0, 0], ["Pt", "1b", 0.5, 0.5, 0], ["Pt", "2g", 0, 0.5, 0.6276], ["Ge", "1c", 0.5, 0.5, 0.5], ["Ge", "1d", 0, 0, 0.5], ["Ge", "2g", 0, 0.5, 0.8701]], "relaxed_in": "r²SCAN", "starting_structure": "a calculated one from the Alexandria database"}, "values": {"plasma_frequency_eV": 4.21, "rms_fermi_velocity_1e5_m_per_s": 5.85, "resistivity_times_mean_free_path_1e-16_ohm_m2": 17.1, "lowest_plasma_frequency_eV": 1.6, "highest_plasma_frequency_eV": 5.03, "resistivity_times_mean_free_path_along_best_axis_1e-16_ohm_m2": 11.9, "resistivity_times_mean_free_path_along_worst_axis_1e-16_ohm_m2": 130}, "ground_state": {"method": "r²SCAN", "program": "dft", "energy_above_hull_meV_per_atom": 19, "magnetic_order": "none"}, "notes_on_the_results": {"notes": ["The plasma frequency is 5.03 eV in the ab plane and 1.60 along c, with a root mean square of 4.21. On their own k-mesh, these sums have 0.38 states per eV and atom at the Fermi level.", "The resistivity times λ is 11.9 × 10⁻¹⁶ Ω m² in the ab plane and 130 along c, with a harmonic mean of 17.1."]}, "run_times": {"this_property": ["r²SCAN single point with band energies (10 atoms, 256 k-points, bands at 50 k-points): 40 s on 4 vCPUs (AMD EPYC).", "r²SCAN single point with band energies, 4 runs (10 atoms, 256 k-points): from 15 s (bands at 115 k-points) to 37 s (bands at 320 k-points) on 16 vCPUs (AMD EPYC), summing to 1.9 min.", "BoltzTraP2, band interpolation and Boltzmann transport, 3 runs (10 atoms, 8 bands): from 4 s (50 irreducible k-points) to 5 s (252 irreducible k-points) on 4 vCPUs (Intel Xeon), summing to 13 s.", "Together these used 33 vCPU-minutes."]}}